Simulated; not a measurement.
{"material": "amorphous Hf₀.₈Si₀.₂O₂ on Si₃Ge", "family": "amorphous insulators on silicon, germanium and other cubic channels", "design": {"channel": "Si3Ge", "host": "Hf", "guest": "Si", "share": 0.2, "nitrogen": 0}, "what": "one periodic stack of amorphous Hf₀.₈Si₀.₂O₂ and Si₃Ge(001), with two interfaces", "formula": "Hf32Ge24O96Si72", "method": "A stack is periodic, with two abrupt interfaces on Si₃Ge(001), and has no native oxide, interlayer, hydrogen or fixed charge. The insulator has just enough extra anions to take the electrons of the faces' cut bonds. The channel is an unstrained, ordered cell of eight atoms, and not a random alloy. The insulator was melted and quenched between the faces by the learned potential PET-MAD, with every mass set to 25 u, under restraints that keep the channel whole, its back bonds free of anions, the anions apart and the film unpolarised. Then r²SCAN relaxed it for up to about eight steps at one k-point, with the channel's inner planes held, and lined up the two sides by the potentials at their atoms. The insulator's edges are medians over 6 cells of the glass alone, which PET-MAD quenched and r²SCAN relaxed. They are from PBE0 with 1/ε∞ of exact exchange, in one snapshot of PET-MAD's zero-point and 300 K vibrations. The channel's edges are HSE06's at r²SCAN's lattice, with the valence edge raised as spin–orbit coupling raises r²SCAN's. The code is our DFT code, but for the channel's lattice and spin–orbit shift and the glass's ε∞, which are VASP's.", "check_against_measurements": {"summary": "This method failed its check, against internal photoemission from one group on 12 channels and photoemission from seven groups on silicon. Between channels, a change in the insulator's conduction edge over the channel's valence edge was 0.68 eV off (root mean square), where 0.5 was allowed and predicting no change gives 0.70. A change of insulator was 0.69 eV off for electrons, against 0.64, and 0.87 for holes, against 0.92. Without silica, both were about twice as far off as predicting no change. Against internal photoemission, the conduction edges of insulators other than silica lay 0.5 eV too low on silicon, on average, and 0.5 eV too high on germanium. Barriers for holes were 0.7 eV too high on average, and Al₂O₃'s and HfO₂'s on silicon 0.9 to 2.3 eV too high. Nine of the alloy channels weren't compared, SiGe among them. The channel's gap, which the barrier for electrons subtracts, is unchecked, as are the density, the permittivity and the bonds.", "properties": {}}, "caveats": ["The potential feels no long-range field, and it sets where the ions near the interface end up, and so the interface's dipole. Melting eight pairs again in r²SCAN moved their mean barriers by up to 0.7 eV, and the standard errors leave that out.", "A stack has a gap if r²SCAN gives it over 0.3 eV at its one k-point. The others are averaged in, and the mean is unsound if they are the majority.", "By our own rule, a cell is partly crystallised if its cations' strongest Bragg peak is over half a perfect crystal's. Glassy ones have 0.15 to 0.4 of it, and some lie between.", "The hybrid's gaps of these glasses can miss those of real films by about 2 eV either way. Silica's is 9.9 eV against a measured 8.9 (Afanas'ev and Stesmans, 2000)."], "against_photoemission": "This very pair wasn't compared. In the check's Hf₀.₇Si₀.₃O₂ on Si, the insulator's conduction edge over the channel's valence edge is 0.37 eV below the median of 2 series of measurements (whose values span 0.5 eV), and the barrier for holes is 1.20 eV above the median of 2 series of measurements (whose values span 0.6 eV). In the check's Hf₀.₉Si₀.₁O₂ on Si, the insulator's conduction edge over the channel's valence edge is 0.25 eV below one group's measured value, and the barrier for holes is 0.63 eV above one group's measured value. This design may miss by another amount.", "this_stack": {"electron_barrier_ev": 2.09, "hole_barrier_ev": 3.593, "r2scan_gap_at_one_k_point_ev": 0.781}, "mean_of_all_stacks": {"electron_barrier_ev": 2.032, "hole_barrier_ev": 3.651, "percent_with_a_gap": 100.0}, "partly_crystallised": false, "strongest_bragg_peak_of_the_cations": 0.225, "mean_atom_of_the_channel_faces": {"bonds_to_insulator_anions": 1.938, "bonds_to_insulator_cations": 0.0, "bonds_along_the_face": 0.0, "share_with_under_four_bonds": 0.062}, "largest_force_left_ev_angstrom": 0.101, "quench_ps": 13.8, "structure_from_learned_potential": {"lattice_angstrom": [[10.99, 0.0, 0.0], [0.0, 10.99, 0.0], [0.0, 0.0, 31.826]], "sites_fractional": [["Si", 0.0306, 0.0242, 0.4299], ["Si", 0.2423, 0.2244, 0.4347], ["Si", 0.9834, 0.4848, 0.4432], ["Si", 0.2798, 0.7693, 0.4355], ["Si", 0.4684, 0.9872, 0.4299], ["Si", 0.7808, 0.2769, 0.433], ["Si", 0.5256, 0.5162, 0.437], ["Si", 0.7217, 0.7138, 0.4186], ["Ge", 0.1275, 0.3778, 0.3963], ["Si", 0.3721, 0.1265, 0.3857], ["Ge", 0.1313, 0.8699, 0.3907], ["Si", 0.3843, 0.6258, 0.3928], ["Ge", 0.6276, 0.3742, 0.3915], ["Si", 0.8858, 0.1342, 0.3901], ["Ge", 0.6199, 0.8807, 0.3892], ["Si", 0.8897, 0.6184, 0.3908], ["Si", 0.0062, 0.2569, 0.3465], ["Ge", 0.2488, 0.9984, 0.3438], ["Si", 0.0022, 0.7508, 0.3466], ["Ge", 0.2523, 0.5024, 0.349], ["Si", 0.5024, 0.2515, 0.3461], ["Ge", 0.7568, 0.0068, 0.3468], ["Si", 0.4985, 0.747, 0.3453], ["Ge", 0.7513, 0.501, 0.3459], ["Si", 0.1236, 0.1264, 0.3022], ["Si", 0.3764, 0.3736, 0.3022], ["Si", 0.1236, 0.6264, 0.3022], ["Si", 0.3764, 0.8736, 0.3022], ["Si", 0.6236, 0.1264, 0.3022], ["Si", 0.8764, 0.3736, 0.3022], ["Si", 0.6236, 0.6264, 0.3022], ["Si", 0.8764, 0.8736, 0.3022], ["Si", 0.9986, 0.0014, 0.2599], ["Si", 0.2514, 0.2486, 0.2599], ["Si", 0.9986, 0.5014, 0.2599], ["Si", 0.2514, 0.7486, 0.2599], ["Si", 0.4986, 0.0014, 0.2599], ["Si", 0.7514, 0.2486, 0.2599], ["Si", 0.4986, 0.5014, 0.2599], ["Si", 0.7514, 0.7486, 0.2599], ["Ge", 0.1236, 0.3736, 0.2168], ["Si", 0.3764, 0.1264, 0.2168], ["Ge", 0.1236, 0.8736, 0.2168], ["Si", 0.3764, 0.6264, 0.2168], ["Ge", 0.6236, 0.3736, 0.2168], ["Si", 0.8764, 0.1264, 0.2168], ["Ge", 0.6236, 0.8736, 0.2168], ["Si", 0.8764, 0.6264, 0.2168], ["Si", 0.9986, 0.2486, 0.1727], ["Ge", 0.2514, 0.0014, 0.1727], ["Si", 0.9986, 0.7486, 0.1727], ["Ge", 0.2514, 0.5014, 0.1727], ["Si", 0.4986, 0.2486, 0.1727], ["Ge", 0.7514, 0.0014, 0.1727], ["Si", 0.4986, 0.7486, 0.1727], ["Ge", 0.7514, 0.5014, 0.1727], ["Si", 0.1236, 0.1264, 0.1295], ["Si", 0.3764, 0.3736, 0.1295], ["Si", 0.1236, 0.6264, 0.1295], ["Si", 0.3764, 0.8736, 0.1295], ["Si", 0.6236, 0.1264, 0.1295], ["Si", 0.8764, 0.3736, 0.1295], ["Si", 0.6236, 0.6264, 0.1295], ["Si", 0.8764, 0.8736, 0.1295], ["Si", 0.0034, 0.996, 0.0869], ["Si", 0.2529, 0.2487, 0.0864], ["Si", 0.0022, 0.494, 0.0872], ["Si", 0.2556, 0.7482, 0.0868], ["Si", 0.5027, 0.0007, 0.0878], ["Si", 0.7494, 0.2475, 0.0895], ["Si", 0.5005, 0.5015, 0.085], ["Si", 0.755, 0.7429, 0.085], ["Ge", 0.1151, 0.3576, 0.0423], ["Si", 0.3926, 0.1376, 0.0451], ["Ge", 0.1356, 0.8768, 0.0427], ["Si", 0.3753, 0.626, 0.0411], ["Ge", 0.6297, 0.3685, 0.0442], ["Si", 0.8692, 0.1189, 0.0488], ["Ge", 0.6178, 0.8648, 0.0443], ["Si", 0.8895, 0.6192, 0.042], ["Si", 0.9753, 0.2312, 0.0001], ["Ge", 0.2822, 0.009, 0.9997], ["Si", 0.0346, 0.7262, 0.0015], ["Ge", 0.2286, 0.5048, 0.0008], ["Si", 0.5303, 0.2348, 0.9961], ["Ge", 0.7306, 0.0107, 0.0023], ["Si", 0.4727, 0.7766, 0.9984], ["Ge", 0.7889, 0.4575, 0.0006], ["Hf", 0.0825, 0.6271, 0.7885], ["Hf", 0.3986, 0.3509, 0.5229], ["O", 0.3353, 0.3691, 0.8705], ["O", 0.1342, 0.8703, 0.649], ["O", 0.1469, 0.1213, 0.6201], ["O", 0.1286, 0.9127, 0.9052], ["Hf", 0.1783, 0.7352, 0.6957], ["Hf", 0.6217, 0.3961, 0.9125], ["O", 0.7783, 0.4059, 0.703], ["Hf", 0.2164, 0.7954, 0.8702], ["Hf", 0.654, 0.6876, 0.8083], ["O", 0.7773, 0.974, 0.9499], ["Hf", 0.3772, 0.5451, 0.6239], ["Hf", 0.6505, 0.4647, 0.5976], ["O", 0.3182, 0.185, 0.6898], ["O", 0.6203, 0.1753, 0.7657], ["O", 0.3189, 0.8364, 0.727], ["O", 0.9817, 0.9643, 0.4728], ["O", 0.1089, 0.2865, 0.9138], ["Si", 0.9254, 0.8178, 0.8413], ["O", 0.2535, 0.4622, 0.5248], ["O", 0.5024, 0.363, 0.7254], ["Si", 0.68, 0.2264, 0.8102], ["Hf", 0.2576, 0.8156, 0.6035], ["Hf", 0.8411, 0.6515, 0.564], ["O", 0.0201, 0.5835, 0.5759], ["O", 0.3282, 0.6717, 0.8975], ["O", 0.5382, 0.227, 0.5273], ["Hf", 0.5049, 0.7449, 0.8961], ["O", 0.3259, 0.9764, 0.5911], ["Si", 0.4443, 0.0225, 0.8678], ["Hf", 0.997, 0.0044, 0.6442], ["O", 0.9826, 0.2706, 0.7495], ["O", 0.9621, 0.938, 0.8152], ["O", 0.8576, 0.1661, 0.6549], ["O", 0.0261, 0.5516, 0.4858], ["O", 0.4847, 0.6843, 0.8327], ["O", 0.5404, 0.5407, 0.8892], ["O", 0.1397, 0.8018, 0.5551], ["Hf", 0.2802, 0.2674, 0.9236], ["O", 0.8946, 0.0906, 0.8917], ["Hf", 0.2399, 0.2851, 0.6407], ["O", 0.0468, 0.732, 0.8441], ["O", 0.4596, 0.6098, 0.726], ["O", 0.6334, 0.6235, 0.445], ["O", 0.4826, 0.4591, 0.4805], ["Hf", 0.943, 0.2612, 0.8918], ["Hf", 0.985, 0.9506, 0.7539], ["O", 0.05, 0.7794, 0.7442], ["O", 0.878, 0.8596, 0.887], ["O", 0.7071, 0.3019, 0.6112], ["O", 0.6469, 0.83, 0.867], ["Hf", 0.1735, 0.1978, 0.736], ["O", 0.3776, 0.8823, 0.9842], ["O", 0.3892, 0.8944, 0.8869], ["O", 0.3124, 0.2578, 0.4769], ["Hf", 0.0388, 0.9351, 0.5307], ["O", 0.5664, 0.8396, 0.6578], ["O", 0.1665, 0.063, 0.5382], ["O", 0.8917, 0.3377, 0.977], ["O", 0.1359, 0.1228, 0.4428], ["O", 0.2583, 0.8584, 0.8157], ["O", 0.3758, 0.8811, 0.4468], ["O", 0.7838, 0.5977, 0.6218], ["O", 0.5996, 0.8097, 0.7673], ["Si", 0.7148, 0.1725, 0.6354], ["O", 0.1975, 0.5928, 0.7382], ["O", 0.1928, 0.4483, 0.6112], ["O", 0.5675, 0.2825, 0.8373], ["O", 0.2867, 0.4145, 0.9601], ["Hf", 0.6331, 0.5074, 0.7164], ["O", 0.8053, 0.9706, 0.7477], ["O", 0.3057, 0.6545, 0.5768], ["O", 0.5626, 0.0542, 0.8959], ["Hf", 0.4916, 0.1809, 0.7157], ["O", 0.126, 0.6244, 0.981], ["O", 0.5022, 0.2934, 0.949], ["O", 0.6275, 0.1282, 0.987], ["O", 0.9979, 0.2872, 0.834], ["O", 0.3306, 0.7124, 0.6554], ["Hf", 0.3446, 0.4707, 0.7371], ["O", 0.7024, 0.4897, 0.9555], ["Hf", 0.6475, 0.9883, 0.7751], ["Hf", 0.4998, 0.7867, 0.7107], ["Hf", 0.727, 0.7612, 0.6492], ["Hf", 0.3313, 0.9629, 0.774], ["O", 0.4704, 0.4454, 0.5786], ["Hf", 0.9211, 0.3152, 0.6851], ["Si", 0.9362, 0.3422, 0.7922], ["O", 0.7195, 0.0883, 0.8283], ["O", 0.1586, 0.036, 0.7669], ["Si", 0.0633, 0.5196, 0.6212], ["O", 0.9446, 0.0101, 0.5789], ["O", 0.2306, 0.7112, 0.4786], ["O", 0.2371, 0.3394, 0.7681], ["O", 0.7764, 0.3321, 0.8908], ["O", 0.8756, 0.3822, 0.4503], ["O", 0.5529, 0.5389, 0.6468], ["O", 0.9732, 0.486, 0.7878], ["Hf", 0.7285, 0.9892, 0.8873], ["O", 0.2195, 0.5994, 0.8261], ["O", 0.3605, 0.1522, 0.7693], ["Si", 0.2426, 0.0951, 0.5795], ["O", 0.0916, 0.6238, 0.6558], ["O", 0.6993, 0.0531, 0.608], ["O", 0.8906, 0.8124, 0.5355], ["O", 0.9653, 0.4219, 0.6375], ["O", 0.6937, 0.0268, 0.5205], ["O", 0.0308, 0.0571, 0.7027], ["Si", 0.6165, 0.1359, 0.4994], ["Hf", 0.3876, 0.2757, 0.8176], ["O", 0.417, 0.4507, 0.7982], ["O", 0.2776, 0.112, 0.9567], ["O", 0.6825, 0.6813, 0.7034], ["O", 0.7173, 0.2131, 0.4727], ["O", 0.7075, 0.7816, 0.5839], ["O", 0.3287, 0.431, 0.6726], ["O", 0.4795, 0.9937, 0.8179], ["O", 0.006, 0.12, 0.9679], ["O", 0.3525, 0.1409, 0.8662], ["O", 0.9674, 0.8155, 0.9693], ["O", 0.6129, 0.1721, 0.672], ["O", 0.7297, 0.5281, 0.5452], ["O", 0.8679, 0.8766, 0.6498], ["O", 0.6651, 0.5405, 0.7764], ["Hf", 0.7711, 0.9439, 0.5664], ["O", 0.7902, 0.3158, 0.7986], ["Hf", 0.1669, 0.6105, 0.5264], ["O", 0.5426, 0.7312, 0.9568], ["Hf", 0.3744, 0.5424, 0.8515], ["O", 0.3128, 0.2271, 0.5814], ["O", 0.1098, 0.2924, 0.6843], ["Hf", 0.9786, 0.9629, 0.933], ["O", 0.503, 0.9886, 0.7321], ["O", 0.8304, 0.7336, 0.8155], ["O", 0.5254, 0.0637, 0.4675]]}, "structure_after_r2scan": {"lattice_angstrom": [[10.99, 0.0, 0.0], [0.0, 10.99, 0.0], [0.0, 0.0, 31.826]], "sites_fractional": [["Si", 0.0243, 0.0248, 0.428], ["Si", 0.2352, 0.2225, 0.4327], ["Si", 0.9755, 0.4858, 0.4397], ["Si", 0.2758, 0.7716, 0.4344], ["Si", 0.4631, 0.9876, 0.4278], ["Si", 0.7758, 0.2765, 0.4319], ["Si", 0.5192, 0.5171, 0.435], ["Si", 0.714, 0.7121, 0.4171], ["Ge", 0.1239, 0.3786, 0.396], ["Si", 0.3672, 0.1266, 0.3847], ["Ge", 0.1261, 0.8697, 0.3904], ["Si", 0.3799, 0.6281, 0.3922], ["Ge", 0.6221, 0.3728, 0.3912], ["Si", 0.8811, 0.1351, 0.3892], ["Ge", 0.6177, 0.8824, 0.3892], ["Si", 0.884, 0.6204, 0.3895], ["Si", 0.0046, 0.2562, 0.346], ["Ge", 0.2463, 0.9966, 0.3432], ["Si", 0.0005, 0.7498, 0.3457], ["Ge", 0.2507, 0.502, 0.3482], ["Si", 0.4997, 0.2495, 0.3453], ["Ge", 0.7551, 0.0057, 0.3462], ["Si", 0.4976, 0.7464, 0.3451], ["Ge", 0.7475, 0.4989, 0.3453], ["Si", 0.1236, 0.1264, 0.3022], ["Si", 0.3764, 0.3736, 0.3022], ["Si", 0.1236, 0.6264, 0.3022], ["Si", 0.3764, 0.8736, 0.3022], ["Si", 0.6236, 0.1264, 0.3022], ["Si", 0.8764, 0.3736, 0.3022], ["Si", 0.6236, 0.6264, 0.3022], ["Si", 0.8764, 0.8736, 0.3022], ["Si", 0.9986, 0.0014, 0.2599], ["Si", 0.2514, 0.2486, 0.2599], ["Si", 0.9986, 0.5014, 0.2599], ["Si", 0.2514, 0.7486, 0.2599], ["Si", 0.4986, 0.0014, 0.2599], ["Si", 0.7514, 0.2486, 0.2599], ["Si", 0.4986, 0.5014, 0.2599], ["Si", 0.7514, 0.7486, 0.2599], ["Ge", 0.1236, 0.3736, 0.2168], ["Si", 0.3764, 0.1264, 0.2168], ["Ge", 0.1236, 0.8736, 0.2168], ["Si", 0.3764, 0.6264, 0.2168], ["Ge", 0.6236, 0.3736, 0.2168], ["Si", 0.8764, 0.1264, 0.2168], ["Ge", 0.6236, 0.8736, 0.2168], ["Si", 0.8764, 0.6264, 0.2168], ["Si", 0.9986, 0.2486, 0.1727], ["Ge", 0.2514, 0.0014, 0.1727], ["Si", 0.9986, 0.7486, 0.1727], ["Ge", 0.2514, 0.5014, 0.1727], ["Si", 0.4986, 0.2486, 0.1727], ["Ge", 0.7514, 0.0014, 0.1727], ["Si", 0.4986, 0.7486, 0.1727], ["Ge", 0.7514, 0.5014, 0.1727], ["Si", 0.1236, 0.1264, 0.1295], ["Si", 0.3764, 0.3736, 0.1295], ["Si", 0.1236, 0.6264, 0.1295], ["Si", 0.3764, 0.8736, 0.1295], ["Si", 0.6236, 0.1264, 0.1295], ["Si", 0.8764, 0.3736, 0.1295], ["Si", 0.6236, 0.6264, 0.1295], ["Si", 0.8764, 0.8736, 0.1295], ["Si", 0.0006, 0.9979, 0.0868], ["Si", 0.2497, 0.2513, 0.0864], ["Si", 0.0009, 0.4951, 0.087], ["Si", 0.2521, 0.7512, 0.0863], ["Si", 0.5012, 0.002, 0.0878], ["Si", 0.7475, 0.2484, 0.0899], ["Si", 0.4984, 0.5039, 0.0851], ["Si", 0.7526, 0.7441, 0.0852], ["Ge", 0.1109, 0.358, 0.0408], ["Si", 0.3876, 0.1387, 0.0456], ["Ge", 0.1299, 0.8799, 0.0414], ["Si", 0.3706, 0.6268, 0.0404], ["Ge", 0.6274, 0.3701, 0.0449], ["Si", 0.8641, 0.1193, 0.0484], ["Ge", 0.6143, 0.8644, 0.0439], ["Si", 0.8876, 0.6224, 0.0423], ["Si", 0.966, 0.2327, 0.9994], ["Ge", 0.2765, 0.0127, 0.9998], ["Si", 0.0281, 0.7302, 0.0001], ["Ge", 0.2216, 0.5087, 0.0001], ["Si", 0.526, 0.2356, 0.9983], ["Ge", 0.7221, 0.0127, 0.0027], ["Si", 0.4649, 0.7798, 0.9987], ["Ge", 0.7865, 0.4621, 0.0023], ["Hf", 0.0621, 0.6302, 0.7868], ["Hf", 0.3869, 0.3543, 0.5201], ["O", 0.3134, 0.3701, 0.8697], ["O", 0.112, 0.8727, 0.6474], ["O", 0.1257, 0.1217, 0.6179], ["O", 0.1061, 0.9202, 0.9008], ["Hf", 0.1577, 0.7372, 0.694], ["Hf", 0.6074, 0.4152, 0.9193], ["O", 0.7565, 0.4097, 0.7012], ["Hf", 0.1939, 0.8001, 0.8673], ["Hf", 0.6306, 0.692, 0.8076], ["O", 0.7611, 0.9698, 0.9496], ["Hf", 0.3577, 0.5468, 0.6224], ["Hf", 0.6303, 0.4685, 0.5955], ["O", 0.2977, 0.1867, 0.6876], ["O", 0.61, 0.1697, 0.7597], ["O", 0.2968, 0.8378, 0.7246], ["O", 0.9699, 0.9644, 0.4703], ["O", 0.0873, 0.2893, 0.9131], ["Si", 0.9042, 0.8327, 0.8375], ["O", 0.2415, 0.4657, 0.5219], ["O", 0.4817, 0.3644, 0.7251], ["Si", 0.6588, 0.2233, 0.8053], ["Hf", 0.2356, 0.8163, 0.602], ["Hf", 0.8211, 0.6535, 0.5622], ["O", 0.9995, 0.5834, 0.5736], ["O", 0.3035, 0.6775, 0.8964], ["O", 0.528, 0.2312, 0.5253], ["Hf", 0.4811, 0.7489, 0.8964], ["O", 0.3043, 0.9764, 0.5897], ["Si", 0.4217, 0.0255, 0.8654], ["Hf", 0.9762, 0.0079, 0.6416], ["O", 0.962, 0.2762, 0.7485], ["O", 0.9471, 0.9519, 0.812], ["O", 0.8344, 0.171, 0.6528], ["O", 0.0165, 0.5546, 0.4823], ["O", 0.4654, 0.6818, 0.8335], ["O", 0.5134, 0.5448, 0.8922], ["O", 0.1204, 0.8036, 0.5532], ["Hf", 0.2578, 0.2697, 0.9228], ["O", 0.8662, 0.1034, 0.8932], ["Hf", 0.2201, 0.2861, 0.6385], ["O", 0.0214, 0.7414, 0.84], ["O", 0.4376, 0.6102, 0.724], ["O", 0.6293, 0.6215, 0.4442], ["O", 0.4726, 0.4616, 0.4786], ["Hf", 0.9166, 0.2725, 0.8932], ["Hf", 0.9625, 0.9519, 0.7506], ["O", 0.028, 0.7814, 0.7416], ["O", 0.8587, 0.8726, 0.8835], ["O", 0.6876, 0.3061, 0.6083], ["O", 0.6233, 0.8337, 0.8677], ["Hf", 0.1524, 0.1987, 0.7328], ["O", 0.3726, 0.8874, 0.9836], ["O", 0.3657, 0.8982, 0.8847], ["O", 0.3028, 0.2577, 0.4755], ["Hf", 0.019, 0.9358, 0.5287], ["O", 0.546, 0.8419, 0.655], ["O", 0.1462, 0.0636, 0.5363], ["O", 0.8814, 0.339, 0.9753], ["O", 0.13, 0.1207, 0.4422], ["O", 0.2382, 0.8597, 0.8126], ["O", 0.3712, 0.8832, 0.4464], ["O", 0.764, 0.6002, 0.6198], ["O", 0.5699, 0.8081, 0.7659], ["Si", 0.6929, 0.1771, 0.6327], ["O", 0.1767, 0.5949, 0.7366], ["O", 0.171, 0.4473, 0.6089], ["O", 0.5397, 0.2769, 0.8283], ["O", 0.2711, 0.4189, 0.9573], ["Hf", 0.6121, 0.5108, 0.7155], ["O", 0.7824, 0.9638, 0.7448], ["O", 0.2857, 0.6555, 0.5759], ["O", 0.5391, 0.0593, 0.8939], ["Hf", 0.4719, 0.1821, 0.7136], ["O", 0.1191, 0.6274, 0.98], ["O", 0.496, 0.3026, 0.953], ["O", 0.62, 0.1287, 0.9859], ["O", 0.9705, 0.2964, 0.8346], ["O", 0.3126, 0.7146, 0.6544], ["Hf", 0.3238, 0.4721, 0.7356], ["O", 0.6979, 0.5098, 0.9588], ["Hf", 0.6265, 0.9848, 0.7731], ["Hf", 0.4764, 0.7874, 0.7074], ["Hf", 0.7064, 0.7637, 0.6473], ["Hf", 0.3117, 0.9646, 0.7714], ["O", 0.4516, 0.4488, 0.5769], ["Hf", 0.8994, 0.3181, 0.6838], ["Si", 0.9134, 0.3469, 0.7914], ["O", 0.6977, 0.0881, 0.8256], ["O", 0.1404, 0.0359, 0.7623], ["Si", 0.0431, 0.5211, 0.6187], ["O", 0.9244, 0.0121, 0.577], ["O", 0.2241, 0.7133, 0.4774], ["O", 0.2144, 0.3398, 0.7654], ["O", 0.7508, 0.347, 0.8914], ["O", 0.8707, 0.3818, 0.4486], ["O", 0.5336, 0.5428, 0.645], ["O", 0.9494, 0.4914, 0.7864], ["Hf", 0.7058, 0.9945, 0.888], ["O", 0.1948, 0.6043, 0.8262], ["O", 0.3421, 0.1543, 0.7669], ["Si", 0.2224, 0.0958, 0.5776], ["O", 0.0755, 0.627, 0.6524], ["O", 0.6791, 0.0573, 0.6054], ["O", 0.8705, 0.8143, 0.5339], ["O", 0.9433, 0.4274, 0.6368], ["O", 0.678, 0.0274, 0.5183], ["O", 0.0045, 0.0625, 0.7005], ["Si", 0.6068, 0.1407, 0.4971], ["Hf", 0.3615, 0.2789, 0.8156], ["O", 0.3875, 0.457, 0.7974], ["O", 0.2648, 0.1155, 0.9565], ["O", 0.6595, 0.6846, 0.7014], ["O", 0.7131, 0.2157, 0.4725], ["O", 0.6868, 0.7836, 0.5824], ["O", 0.3092, 0.4311, 0.6705], ["O", 0.4585, 0.9946, 0.8159], ["O", 0.9954, 0.1204, 0.9672], ["O", 0.3279, 0.1417, 0.8633], ["O", 0.9607, 0.8159, 0.9663], ["O", 0.5881, 0.1781, 0.6682], ["O", 0.7087, 0.5321, 0.5432], ["O", 0.8469, 0.8797, 0.6476], ["O", 0.6457, 0.5463, 0.7751], ["Hf", 0.7513, 0.9457, 0.5648], ["O", 0.7673, 0.3174, 0.7961], ["Hf", 0.1527, 0.6121, 0.5235], ["O", 0.5292, 0.7336, 0.9559], ["Hf", 0.3499, 0.5439, 0.8523], ["O", 0.2941, 0.2267, 0.58], ["O", 0.0875, 0.291, 0.6811], ["Hf", 0.9606, 0.9671, 0.9317], ["O", 0.4825, 0.9886, 0.7293], ["O", 0.8021, 0.757, 0.8117], ["O", 0.5174, 0.0724, 0.464]]}, "definitions": "The barrier for holes is the channel's valence edge less the insulator's, and that for electrons is the insulator's conduction edge less the channel's. By our own rule, the glass's valence edge passes over one filled level for every 20 anions, which in oxides usually puts it 0.2 to 0.7 eV under the highest, and with nitrogen can put it further. Its conduction edge passes over up to as many empty levels that are spread over fewer than ten atoms.", "run_times": ["r²SCAN and HSE06 on the channel's crystal in our DFT code (8 atoms): 120 s on 16 vCPUs (Intel Xeon).", "melt, quench and vibrations of the glass with PET-MAD, 6 runs (105 atoms): 2,193 to 2,435 s each on 4 vCPUs (AMD EPYC).", "r²SCAN relaxation of the glass in our DFT code, 6 runs (105 atoms): 224 to 977 s each on 16 vCPUs (AMD EPYC, Intel Xeon).", "levels of the glass in our DFT code, once with HSE06 and twice with dielectric-dependent PBE0, 6 runs (105 atoms): 405 to 776 s each on 16 vCPUs (AMD EPYC, Intel Xeon).", "melt and quench of the insulator on the channel with PET-MAD, 10 runs (224 atoms): 981 to 1,830 s each on 16 vCPUs (AMD EPYC).", "r²SCAN relaxation of the stack in our DFT code, 10 runs (224 atoms): 171 to 365 s each on 16 vCPUs (AMD EPYC, Intel Xeon)."]}